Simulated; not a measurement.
{"formula": "SrMnF6", "space_group": "Fm-3m", "property": "lattice thermal conductivity", "of": {"temperature_K": 300}, "method": {"name": "harmonic phonons by finite displacements in r²SCAN+U", "program": "Our DFT code for the forces and phonopy 4.13 for the interpolation, with our own scripts for the force constants and sums", "known_error": "In our tests of r²SCAN, 11 of 136 crystals with a measured structure had an imaginary mode, and in 7 crystals whose lowest mode was at 20i to 73i cm⁻¹, VASP's lay within 9 cm⁻¹ of it."}, "notes": ["Its magnetic state has less symmetry than its space group, as has any distortion that comes with it, which can split modes, and where it makes two kinds of one named point, the softer is listed.", "The remaining notes are on the crystal's structure and ground state.", "In our tests on five chlorides and bromides, the gap in r²SCAN with a U was up to 1.5 eV too narrow. We have tested no fluoride, whose gap may be several eV too narrow.", "r²SCAN+U can choose the wrong magnetic order, or give one to a crystal that really has none."], "caution": "Some of these results are doubtful; see the notes after them.", "structure": {"cell": {"a": 8.424}, "sites": [["Sr", "4a", 0, 0, 0], ["Mn", "4b", 0.5, 0.5, 0.5], ["F", "24e", 0.2854, 0, 0]], "relaxed_in": "r²SCAN+U (U = 1.7 eV on Mn)", "starting_structure": "a calculated one from the Alexandria database"}, "values": {"conductivity_W_per_m_K": null}, "ground_state": {"method": "r²SCAN+U", "program": "our DFT code", "energy_above_hull_meV_per_atom": 48, "magnetic_order": "antiferromagnetic", "kind_of_order_is_decided_in_this_method": false}, "notes_on_the_results": {"notes": ["No conductivity was calculated, since the Boltzmann equation needs every phonon to be real.", "There are imaginary modes at 2 of the 4 wavevectors that were calculated. The lowest calculated mode is 34i cm⁻¹ at Γ. It has 100% of its kinetic energy on F. F moves furthest. So the crystal would distort at 0 K, unless zero-point motion prevents it. Heat can make such a structure stable, which harmonic phonons can't show.", "The remaining notes are on the crystal's structure and ground state.", "The crystal lies 48 meV per atom above another structure of this formula, one built by analogy with a form of SrCrF₆, in space group R-3m.", "The magnetic order is undecided, since the lowest states are too close to rank with confidence.", "The gap depends on the order: in r²SCAN+U and on the same k-points, another state, with a net moment of 3.0 μB per formula unit, has a gap that is 0.18 eV narrower."]}, "run_times": {"this_property": ["Our DFT code, r²SCAN+U single point (16 atoms, 32 k-points, spin-polarised): 16 s on 4 vCPUs (Intel Xeon).", "Our DFT code, r²SCAN+U single point, 27 runs (spin-polarised): from 8 s (16 atoms, 32 k-points) to 39 s (32 atoms, 16 k-points) on 16 vCPUs, summing to 8.2 min.", "Our DFT code, PBEsol+U single point, 2 runs (16 atoms, spin-polarised): 6 s (32 k-points) and 27 s (196 k-points) on 4 vCPUs (Intel Xeon).", "Our DFT code, PBEsol+U relaxation (16 atoms, 32 k-points, spin-polarised, 5 steps): 19 s on 4 vCPUs (Intel Xeon).", "Our DFT code, PBEsol+U single point with band energies, 2 runs (16 atoms, 196 k-points, spin-polarised): 17 s (bands at 40 k-points) and 18 s (bands at 54 k-points) on 16 vCPUs.", "Our DFT code, PBEsol+U DFPT permittivity and Born charges with their ground state (16 atoms, 32 k-points, further k-points of its own for the field's response, spin-polarised): 21 s on 16 vCPUs (Intel Xeon).", "phonopy, phonon spectrum and thermal properties from given force constants (8 atoms): 3 s on 4 vCPUs (AMD EPYC).", "phonopy, phonon density of states from given force constants (8 atoms): 2 s on 4 vCPUs (AMD EPYC).", "Together these used 2.5 vCPU-hours."]}}